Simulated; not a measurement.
{"formula": "Mg2Ni3Zn", "space_group": "R-3m", "property": "optical response and colour of a metal", "method": {"name": "r²SCAN", "program": "dft", "known_error": "In our tests on 21 metals, its reflectance near 633 nm missed the measured one by 4 percentage points in the median, but by 19 to 28 in copper, TiN and AuAl₂, and in an earlier test by 38 in VN."}, "notes": ["The spectrum is that of independent particles, without local fields or spin–orbit coupling. The free electrons' damping isn't calculated, but taken as 0.1 eV. The transitions between bands are smeared by 0.1 eV, and their lifetimes, which would smooth peaks and dips, are left out.", "A reflectance is a flat surface's at normal incidence, and the colour is that of its mirror reflection in daylight. They and ε are means over polarisations. The film is free-standing and has that mean ε, and the sunlight is AM1.5G. The sphere is far smaller than the wavelength, and a value for a range is a mean over photon energy. The dip is the lowest clear local minimum from 390 to 750 nm, and its place is only rough.", "The lowest plasmon is taken as the first energy at which ε₁ rises through zero with an ε₂ under 2, or under 5 if that zero is sharp. The strongest peak of energy loss can lie far higher. Over 8 eV ε₁ often grazes zero, so the plasmon can be many eV wide, and another zero could have counted. Its energy hasn't been tested against measurement."], "structure": {"cell": {"a": 4.91, "c": 11.592}, "sites": [["Mg", "6c", 0, 0, 0.3767], ["Ni", "9d", 0.5, 0, 0.5], ["Zn", "3a", 0, 0, 0]], "relaxed_in": "r²SCAN", "starting_structure": "a calculated one from the Alexandria database"}, "values": {"unscreened_plasma_energy_of_free_electrons_eV": 4.55, "least_unscreened_plasma_energy_over_polarisations_eV": 3.94, "polarisation_of_plasmon_and_onset": "along c", "lowest_plasmon_eV": 12.42, "interband_onset_eV": null, "reflectance_percent": {"450 nm": 43, "550 nm": 61, "633 nm": 69, "650 nm": 69}, "permittivity_at_633_nm": {"ε1": -13, "ε2": 15}, "dip_in_reflectance": {"wavelength_nm": 390, "reflectance_percent": 42}, "interband_ε2": {"0.5 eV": 65, "0.75 eV": 62, "1 eV": 45, "1.25 eV": 32, "1.5 eV": 24, "2 eV": 14, "3 eV": 10, "5 eV": 4.2}, "plasmonic_quality_−ε1/ε2_at_633_nm": 0.85, "colour_CIELAB": {"L*": 82, "a*": 2, "b*": 17, "C*": 17}, "sunlight_absorbed_by_an_opaque_piece_percent": 35, "daylight_through_a_10_nm_film_percent": 35, "width_of_hyperbolic_range_eV": 0.0, "absorption_of_a_small_sphere_in_water_um2_per_um3": {"400 to 700 nm": 22, "700 to 1350 nm": 4.3}, "mean_interband_ε2_from_800_to_2500_nm": 45}, "ground_state": {"method": "r²SCAN", "program": "dft", "energy_above_hull_meV_per_atom": 5, "magnetic_order": "none"}, "notes_on_the_results": {"notes": ["The free electrons' plasma energy is 4.55 eV (3.9 across c and 5.6 along c). The plasmon is given for light polarised along c, where the crystal conducts best. With the transitions between bands, the lowest plasmon lies at 12.42 eV, where that polarisation's ε₁ rises through zero and ε₂, with the free electrons' part, is 1.1.", "Up to 8 eV, the mean ε₂ of the transitions between bands has a local peak of 17 at 3.5 eV. For light polarised along c, the ε₂ of the transitions between bands is already over 1 at 0.3 eV, the lowest energy that is looked at, so no onset is given. A clear window, in which it stays under 1 just above the plasmon, is looked for only where the plasmon lies under 5 eV.", "At 633 nm, depending on the polarisation, it reflects 66% across c and 74% along c, a contrast of 8 points.", "Between 0.5 and 5 eV, a small sphere of it in water absorbs with its most prominent peak at 2.46 eV, where its cross-section for each volume is 30 μm² per μm³ and ε is −2.1 + 7.3i for the polarisation that absorbs most. By 5 eV that cross-section has risen further, to 131. The sphere's plasmon needs ε₁ near −3.5 and a small ε₂.", "From 2.60 eV to 3.46 eV, ε₁ is negative for one polarisation and positive for another. But to count as hyperbolic it has to be larger in size than ε₂ in both, and no such range is 0.05 eV wide. Within that stretch it comes nearest at 3.15 eV, where ε is 2.9 + 11i across c and −2.8 + 10i along c."]}, "run_times": {"this_property": ["r²SCAN single point with independent-particle optics (6 atoms, 9×9×9 k-mesh, 85 bands, k·p interpolation between the k-points): 50 s on 4 vCPUs (AMD EPYC)."]}}